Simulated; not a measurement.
{"formula": "Cs2Rb3PuO6", "space_group": "C2/m", "property": "electric field gradients and quadrupole couplings", "method": {"name": "r²SCAN+U (U = 1 eV on Pu)", "program": "dft", "known_error": "In our tests on 74 crystals, none a known magnet or with a U, 83 quadrupole couplings lay typically 10% from the measured ones, but small ones can be far off, and in four salts with nearly degenerate d orbitals Fe's Mössbauer splittings were mostly 1.6 to 3 times too large."}, "notes": ["The gradients are for atoms at rest. Vzz is the tensor's principal value of largest size. A coupling is the size of eQVzz/h, for the isotope's tabulated quadrupole moment Q (Stone, IAEA, INDC(NDS)-0833, 2021). A site's number counts its element's sites in the structure's order.", "Spin–orbit coupling is left out, which can move the gradients at and beside Pu. In our tests it moved some heavy elements' by next to nothing, and Bi's in Bi₂Se₃ by over half.", "The gradients are those of the magnetic state, whose order, uneven filling of the orbitals or slight distortion can give a site a gradient or an asymmetry that the structure's symmetry forbids. Where it makes a site's atoms differ, the largest is given. An NQR line leaves out the hyperfine field of that order, which would split it.", "The remaining notes are on the crystal's structure and ground state.", "With spin–orbit coupling a gap in r²SCAN+U is usually too narrow, so it needn't be nearer the real one than the gap without.", "r²SCAN+U can choose the wrong magnetic order, or give one to a crystal that really has none."], "caution": "The crystal's structure or ground state is in some doubt; see the notes after the results.", "structure": {"cell": {"a": 7.073, "b": 12.178, "c": 6.597, "beta": 111.65}, "sites": [["Cs", "4g", 0, 0.1674, 0], ["Rb", "2c", 0, 0, 0.5], ["Rb", "4h", 0, 0.34, 0.5], ["Pu", "2b", 0, 0.5, 0], ["O", "4i", 0.3299, 0, 0.1871], ["O", "8j", 0.181, 0.3829, 0.1952]], "relaxed_in": "r²SCAN+U (U = 1 eV on Pu)", "starting_structure": "a calculated one from the Alexandria database"}, "values": {"sites": {"Cs": {"Vzz_1e21_V_per_m2": 19.6, "asymmetry": 0.1, "isotope": "133Cs", "quadrupole_coupling_size_MHz": 1.62, "highest_NQR_line_MHz": 0.347}, "Rb1": {"Vzz_1e21_V_per_m2": -16.4, "asymmetry": 0.53, "Vzz_axis": "at 31° to its shortest bond (to O)", "isotope": "87Rb", "quadrupole_coupling_size_MHz": 52.8, "highest_NQR_line_MHz": 27.6}, "Rb2": {"Vzz_1e21_V_per_m2": -9.14, "asymmetry": 0.44, "Vzz_axis": "at 59° to its shortest bond (to O)", "isotope": "87Rb", "quadrupole_coupling_size_MHz": 29.5, "highest_NQR_line_MHz": 15.2}, "Pu": {"Vzz_1e21_V_per_m2": null}, "O1": {"Vzz_1e21_V_per_m2": 5.51, "asymmetry": 0.07, "isotope": "17O", "quadrupole_coupling_size_MHz": 3.41, "highest_NQR_line_MHz": 1.02}, "O2": {"Vzz_1e21_V_per_m2": 5.58, "asymmetry": 0.04, "isotope": "17O", "quadrupole_coupling_size_MHz": 3.46, "highest_NQR_line_MHz": 1.04}}}, "ground_state": {"method": "r²SCAN+U", "program": "dft", "energy_above_hull_meV_per_atom": 13, "magnetic_order": "ferromagnetic", "kind_of_order_is_decided_in_this_method": false}, "notes_on_the_results": {"notes": ["In 10²¹ V/m², Vzz comes out as −4.79 (asymmetry 0.30) at Pu. That isn't given as a value, since the f shell may be partly filled, and this calculation can't be relied on for which of its orbitals are filled.", "The remaining notes are on the crystal's structure and ground state.", "The ground state's moments on plutonium are the spins alone, without the orbital moments that spin–orbit coupling brings. The real moments on plutonium, and their order, may be quite different, or they may vanish.", "The magnetic order is undecided, since the lowest states are too close to rank with confidence.", "The electrons with a U may settle in several states, and this is the lowest that a search found in this cell."]}, "run_times": {"this_property": ["r²SCAN+U single point with electric field gradients (12 atoms, 160 k-points, spin-polarised): 28 s on 16 vCPUs (Intel Xeon)."]}}